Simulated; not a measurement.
{"formula": "K3NaZn2Sn2", "space_group": "Pm", "property": "Mössbauer parameters", "of": {"nucleus": "119Sn"}, "method": {"name": "r²SCAN", "program": "dft", "known_error": "In our tests its isomer shifts missed 27 measured ones by 0.12 mm/s on average, and its splittings were typically a quarter off, and too large for tin(II)."}, "notes": ["The parameters are for atoms at rest. Velocities are for the γ ray of 23.87 keV. The splitting has the sign of eQVzz, for the excited level's tabulated quadrupole moment Q of −132 mb (Stone, IAEA, INDC(NDS)-0833, 2021). A site's number counts its element's sites in the structure's order.", "The isomer shift is against CaSnO₃ or SnO₂, from the density at the nucleus by a straight line that is fitted to the measured shifts of 27 sites. How well it ranks similar crystals hasn't been tested.", "Spin–orbit coupling is left out, which can move the gradients at and beside Sn. In our tests it moved some heavy elements' by next to nothing, and Bi's in Bi₂Se₃ by over half."], "caution": "The crystal's structure or ground state is in some doubt; see the notes after the results.", "values": {"sites": {"Sn1": {"isomer_shift_mm_per_s": 1.99, "quadrupole_splitting_mm_per_s": 0.28, "Vzz_1e21_V_per_m2": -3.37, "asymmetry": 0.01, "Vzz_axis": "at 86° to its shortest bond (to Zn)"}, "Sn2": {"isomer_shift_mm_per_s": 2.0, "quadrupole_splitting_mm_per_s": -0.27, "Vzz_1e21_V_per_m2": 3.24, "asymmetry": 0.17, "Vzz_axis": "at 56° to its shortest bond (to Zn)"}}, "mean_isomer_shift_mm_per_s": 1.99}, "structure": {"cell": {"a": 6.477, "b": 6.103, "c": 6.967, "beta": 104.71}, "sites": [["K", "1a", 0, 0, 0], ["K", "1a", 0.3664, 0, 0.6759], ["K", "1b", 0.0906, 0.5, 0.3643], ["Na", "1b", 0.7366, 0.5, 0.6912], ["Zn", "2c", 0.5476, 0.2452, 0.1957], ["Sn", "1a", 0.8012, 0, 0.454], ["Sn", "1b", 0.325, 0.5, 0.9241]], "relaxed_in": "r²SCAN", "starting_structure": "a calculated one from the Open Quantum Materials Database"}, "ground_state": {"method": "r²SCAN", "program": "dft", "energy_above_hull_meV_per_atom": 21, "magnetic_order": "none"}, "notes_on_the_results": {"notes": ["By Löwdin's projections, Sn1's valence shell holds 1.70 s and 4.05 p electrons, of which the p orbital along the axis of Vzz holds 1.44 electrons, and the two across it 1.30 each on average; Sn2's valence shell holds 1.70 s and 4.02 p electrons, of which the p orbital along the axis of Vzz holds 1.36 electrons, and the two across it 1.33 each on average. These counts move charge from anions to cations, so they compare only between sites with like neighbours, and to about 0.03 electron. In our tests an imbalance of under 0.2 electron followed the gradient poorly. In a few test crystals an s electron was worth about +3.6 mm/s of shift, and a p electron −0.4.", "The remaining notes are on the crystal's structure and ground state.", "In r²SCAN, a gap as narrow as this crystal's is often half the real one, or less."]}, "run_times": {"this_property": ["r²SCAN single point with electric field gradients (8 atoms, 150 k-points): 34 s on 4 vCPUs (Intel Xeon).", "r²SCAN single point (8 atoms, 150 k-points): 50 s on 4 vCPUs (Intel Xeon).", "Together these used 5.6 vCPU-minutes."]}}